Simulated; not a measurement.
{"material": "amorphous Si₆₃La₃₇ oxynitride with 15% N", "family": "silicate, aluminate and oxynitride glasses", "design": {"Al": 0, "Mg": 0, "Sr": 0, "La": 37, "Y": 0, "Sc": 0, "Ta": 0, "Ti": 0, "nitrogen": 15}, "nominal_atomic_percent": {"Si": 23.43, "La": 13.76, "O": 53.38, "N": 9.42}, "method": "A learned potential (a NEP fitted to r²SCAN) cooled 16 melts of about 400 atoms from 3875 K at 7 K/ps in LAMMPS. Anions were kept from pairing in the melts, and any percentage of N in the name is of the anions. The densities and neighbours are the potential's, at 300 K, over the 16 that stayed amorphous. The mean coordination counts the anions around a cation, which lie within 3.2 Å of La and 2.1 Å of Si, or 0.1 Å more for nitrogen. The neighbours are counted in the same way. The rest are means over small cells, which the potential quenched faster. r²SCAN in the DFT code relaxed the atoms without spin, in a cell whose volume the potential had set, and HSE06 was run on the result. A gap lies between a cell's highest filled and lowest empty levels at Γ, so tail and defect states count. The formation energy is from the elements' crystals and O₂ and N₂ molecules, with no correction. The quench is many orders of magnitude faster than any real melt's, and the glass has no hydrogen or pores, so a deposited film may be denser or lighter. This composition may crystallise, unmix or lose nitrogen when it is really melted.", "check_against_measurements": {"summary": "This method's density was compared with 56 measurements on bulk silicate, aluminate and oxynitride glasses, of which 23 were new after the potential's last refit. It was 4% low on average and 11% low at worst, in the only glass with Ta, and a change between two glasses was off by 3.7% (root mean square). Only one glass had Ti, and every one with nitrogen also had Mg, Sr, Sc, Y or La. The number density is the same quantity over the known mean mass, so it has the same errors. No deposited film was compared, and nor was any gap, formation energy or coordination number.", "properties": {"density": {"bar": "met", "least_change_taken_as_resolved": "8%"}, "number density": {"bar": "met", "least_change_taken_as_resolved": "8%"}}}, "density_g_per_cm3": {"mean": 4.101, "standard_error": 0.01}, "atoms_per_nm3": {"mean": 69.446, "standard_error": 0.137}, "mean_coordination": {"mean": 5.18, "standard_error": 0.011}, "formation_energy_ev_per_atom": {"mean": -2.926, "standard_error": 0.017}, "r2scan_gap_ev": {"mean": 3.505, "standard_error": 0.132}, "hse06_gap_ev": {"mean": 4.772, "standard_error": 0.111}, "each_glass_density_g_per_cm3": [4.104, 4.057, 4.04, 4.119, 4.135, 4.126, 4.07, 4.111, 4.132, 4.138, 4.156, 4.024, 4.058, 4.13, 4.077, 4.136], "neighbours": {"La": {"O": {"number": 6.302, "distance_angstrom": 2.579}, "N": {"number": 0.885, "distance_angstrom": 2.711}}, "Si": {"O": {"number": 3.095, "distance_angstrom": 1.644}, "N": {"number": 0.906, "distance_angstrom": 1.709}}}, "small_cells": {"asked": 6, "relaxed": 6, "with_hse06": 6, "whose_relaxation_ended_early": 0, "with_crystalline_order": 0}, "run_times": ["a learned potential's quench at 7 K/ps in LAMMPS, 4 melts to a run, 4 runs (398 to 403 atoms): 3,577 to 3,659 s each on 4 vCPUs (AMD EPYC).", "a learned potential's quench of 6 small cells in LAMMPS (78 atoms): 197 s on 4 vCPUs (AMD EPYC).", "r²SCAN relaxation, 6 runs (78 atoms): 40 to 84 s each on 16 vCPUs (Intel Xeon).", "r²SCAN single point, 6 runs (78 atoms): 7 to 11 s each on 16 vCPUs (Intel Xeon).", "HSE06 single point, 6 runs (78 atoms): 16 to 42 s each on 16 vCPUs (AMD EPYC, Intel Xeon)."]}